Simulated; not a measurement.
{"formula": "Tl5Nb2S4Br9", "space_group": "Immm", "property": "band gap", "method": {"name": "HSE06, without phonons or spin–orbit coupling, but for the values that name the coupling", "program": "dft", "known_error": "We have no test on such crystals, and in our tests on other compounds of early transition metals HSE06 was usually wider than the measured gap, mostly an edge of absorption, by 0.4 to 1.0 eV."}, "notes": ["The change that spin–orbit coupling makes to the gap is from HSE06 made self-consistent with it.", "In our tests on five halides of Tl or Pb, HSE06's gap with the coupling was 0.4 to 1.0 eV narrower than the measured one.", "Coordinates of k are in the reciprocal axes of the conventional cell."], "values": {"band_gap_eV": 2.6, "gap_type": "indirect, but nearly direct", "valence_top_at": "zone-boundary point k = (0.5, 0, 0.5)", "conduction_bottom_at": "zone-boundary point k = (0, 0, 1)", "least_direct_gap_eV": 2.62, "least_direct_gap_at": "zone-boundary point k = (0.5, 0.5, 0)", "band_gap_with_spin_orbit_eV": 2.55, "gap_type_with_spin_orbit": "indirect", "least_direct_gap_with_spin_orbit_eV": 2.6}, "structure": {"cell": {"a": 7.139, "b": 10.101, "c": 15.888}, "sites": [["Tl", "2a", 0, 0, 0], ["Tl", "8l", 0, 0.282, 0.3364], ["Nb", "4j", 0.5, 0, 0.4098], ["S", "8n", 0.2496, 0.4003, 0], ["Br", "2b", 0, 0.5, 0.5], ["Br", "8l", 0, 0.2342, 0.1353], ["Br", "8m", 0.2494, 0, 0.2839]], "relaxed_in": "r²SCAN+rVV10", "starting_structure": "a calculated one from the Materials Project"}, "ground_state": {"method": "r²SCAN+rVV10", "program": "dft", "energy_above_hull_meV_per_atom": 4, "band_gap_eV": 1.87, "band_gap_with_spin_orbit_eV": 1.86, "magnetic_order": "none"}, "run_times": {"this_property": ["HSE06 single point (20 atoms, 32 k-points): 30 s on 32 vCPUs (AMD EPYC).", "HSE06 single point with band energies (20 atoms, 16 k-points, bands at 3 k-points): 26 s on 16 vCPUs (AMD EPYC).", "HSE06+SOC single point with band energies (20 atoms, 16 k-points, bands at 3 k-points): 2.8 min on 32 vCPUs (AMD EPYC).", "Together these used 1.9 vCPU-hours."]}}